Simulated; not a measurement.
{"formula": "HfNb3O6", "space_group": "R-3", "property": "electric field gradients and quadrupole couplings", "method": {"name": "r²SCAN", "program": "dft", "known_error": "In our tests on 74 crystals, 83 quadrupole couplings of various elements lay typically 10% from the measured ones, and within 25% four times in five, though small ones can be far off."}, "notes": ["The gradients are for atoms at rest. Vzz is the tensor's principal value of largest size. A coupling is the size of eQVzz/h, for the isotope's tabulated quadrupole moment Q (Stone, IAEA, INDC(NDS)-0833, 2021). A site's number counts its element's sites in the structure's order.", "Spin–orbit coupling is left out, which can move the gradients at and beside Hf. In our tests it moved some heavy elements' by next to nothing, and Bi's in Bi₂Se₃ by over half.", "The remaining notes are on the crystal's structure and ground state.", "The gap in r²SCAN is typically 20 to 30% too narrow, by our tests."], "values": {"sites": {"Hf": {"Vzz_1e21_V_per_m2": 10.7, "asymmetry": 0.0, "isotope": "177Hf", "quadrupole_coupling_size_MHz": 870, "highest_NQR_line_MHz": 186}, "Nb": {"Vzz_1e21_V_per_m2": 5.14, "asymmetry": 0.59, "Vzz_axis": "at 59° to its shortest bond (to O)", "isotope": "93Nb", "quadrupole_coupling_size_MHz": 39.8, "highest_NQR_line_MHz": 6.44}, "O1": {"Vzz_1e21_V_per_m2": 1.52, "asymmetry": 0.21, "isotope": "17O", "quadrupole_coupling_size_MHz": 0.94, "highest_NQR_line_MHz": 0.28}, "O2": {"Vzz_1e21_V_per_m2": 0.64, "asymmetry": 0.61, "isotope": "17O", "quadrupole_coupling_size_MHz": 0.394, "highest_NQR_line_MHz": 0.111}}}, "structure": {"cell": {"a": 8.152, "c": 14.552}, "sites": [["Hf", "6c", 0, 0, 0.2246], ["Nb", "18f", 0.0212, 0.21, 0.4226], ["O", "18f", 0.0222, 0.204, 0.6726], ["O", "18f", 0.0818, 0.5044, 0.8305]], "relaxed_in": "r²SCAN", "starting_structure": "a guess, made by putting other elements into another crystal's structure, and relaxing or resizing it with learned potentials"}, "ground_state": {"method": "r²SCAN", "program": "dft", "energy_above_hull_meV_per_atom": 0, "magnetic_order": "none"}, "notes_on_the_results": {"notes": ["By Löwdin's projections, Nb's d orbitals hold 3.63 electrons, and dxy + dx²−y² − (dxz + dyz)/2 − dz² is +0.35, with z along the axis of Vzz. These counts move charge from anions to cations, so they compare only between sites with like neighbours, and to about 0.03 electron. A positive imbalance makes Vzz more positive, but uneven p orbitals, which aren't counted, often outweigh it."]}, "run_times": {"this_property": ["r²SCAN single point with electric field gradients (20 atoms, 162 k-points): 7 s on 16 vCPUs (AMD EPYC).", "r²SCAN single point (20 atoms, 162 k-points): 15 s on 16 vCPUs (AMD EPYC).", "Together these used 5.9 vCPU-minutes."]}}